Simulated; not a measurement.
{"formula": "MgCdO2", "space_group": "Cm", "property": "dielectric response", "method": {"name": "r²SCAN perturbation theory, at 0 K", "program": "dft", "known_error": "In our tests against measurements, in r²SCAN, electronic permittivities of main-group and closed-shell compounds were typically 4% too high (65 crystals), and static ones under 20 were 4% off (85, mostly measured at room temperature)."}, "notes": ["In our tests on crystals that have gaps under 1.5 eV and no Pb or Bi, the electronic permittivity was up to 40% off.", "The indices and the reflectance, at normal incidence, hold well below the gap and above the vibrations, and the polarisability is by Clausius and Mossotti's relation. A single permittivity is a mean over directions, and the single index and the reflectance follow from the mean electronic permittivity. The principal indices are listed lowest first, and the birefringence is their spread.", "Tensors have x along a and y in the plane of a and b, and a Born tensor is that of the atom at its site's listed position, with a row for each direction of the field. An element's sites are numbered in the structure's order.", "The listed frequencies are harmonic, at Γ and transverse, with each degenerate set given once. Stability away from Γ wasn't calculated.", "The static permittivity is for a cell that keeps its shape, so it leaves out any part from a piezoelectric strain.", "The remaining notes are on the crystal's structure and ground state.", "The gap of an oxide of Zn, Cd, In or tetravalent Sn in r²SCAN is often half the real one."], "caution": "Some of these results are doubtful; see the notes after them.", "structure": {"cell": {"a": 11.229, "b": 3.363, "c": 5.952, "beta": 99.67}, "sites": [["Mg", "2a", 0, 0, 0], ["Mg", "2a", 0.2581, 0, 0.7583], ["Cd", "2a", 0.5074, 0, 0.5137], ["Cd", "2a", 0.7488, 0, 0.2342], ["O", "2a", 0.0811, 0, 0.7308], ["O", "2a", 0.3088, 0, 0.4593], ["O", "2a", 0.549, 0, 0.1668], ["O", "2a", 0.8222, 0, 0.9148]], "relaxed_in": "r²SCAN", "starting_structure": "a calculated one from the Alexandria database"}, "values": {"static_permittivity": 7.78, "electronic_permittivity": 3.92, "ionic_permittivity": 3.86, "refractive_index": 1.98, "principal_refractive_indices": [1.973, 1.984, 1.984], "birefringence": 0.011, "reflectance_below_the_gap": 0.108, "electronic_polarisability_Å3_per_formula_unit": 6.53, "static_permittivity_tensor": [[7.92, 0, -0.05], [0, 8.09, 0], [-0.05, 0, 7.33]], "electronic_permittivity_tensor": [[3.91, 0, -0.02], [0, 3.94, 0], [-0.02, 0, 3.92]], "born_charges_e": [{"site": "Mg1", "mean": 1.86, "tensor": [[1.81, 0, 0.21], [0, 1.85, 0], [-0.15, 0, 1.93]]}, {"site": "Mg2", "mean": 1.88, "tensor": [[1.85, 0, -0.15], [0, 1.8, 0], [0.13, 0, 1.99]]}, {"site": "Cd1", "mean": 2.17, "tensor": [[2.2, 0, -0.19], [0, 2.2, 0], [0.15, 0, 2.12]]}, {"site": "Cd2", "mean": 2.15, "tensor": [[2.19, 0, 0.14], [0, 2.16, 0], [-0.15, 0, 2.09]]}, {"site": "O1", "mean": -2.05, "tensor": [[-1.85, 0, -0.04], [0, -2.23, 0], [-0.09, 0, -2.06]]}, {"site": "O2", "mean": -2.08, "tensor": [[-2.09, 0, -0.09], [0, -2.18, 0], [-0.08, 0, -1.98]]}, {"site": "O3", "mean": -1.99, "tensor": [[-2.16, 0, 0.05], [0, -1.78, 0], [0.09, 0, -2.02]]}, {"site": "O4", "mean": -1.95, "tensor": [[-1.95, 0, 0.08], [0, -1.83, 0], [0.1, 0, -2.06]]}], "infrared_active_frequencies_cm-1": [59, 74, 125, 125, 177, 178, 258, 306, 363, 366, 375, 388, 438, 444, 476, 491, 513, 514, 528, 543, 553], "permittivity_that_each_adds": [0.01, 0.04, 0.18, 0.0, 0.23, 0.0, 0.23, 0.02, 0.16, 0.82, 0.02, 0.52, 0.26, 0.3, 0.37, 0.18, 0.16, 0.04, 0.14, 0.01, 0.15], "other_optical_frequencies_cm-1": [], "highest_polar_longitudinal_frequency_cm-1": 630}, "ground_state": {"method": "r²SCAN", "program": "dft", "energy_above_hull_meV_per_atom": 121, "magnetic_order": "none"}, "notes_on_the_results": {"notes": ["The least direct gap is only 1.46 eV in r²SCAN, whose gaps are usually too narrow, so the electronic permittivity and the figures that grow with it may be too large. In our tests r²SCAN's ε∞ was 7% above measurement in GaAs, but 29% in Cu₂O, whose band edge has d states.", "Of the 3.86 that the ions add to the mean permittivity, 0.82 comes from the vibration at 366 cm⁻¹ (kinetic energy 91% O), 0.52 from that at 388 cm⁻¹ (79% O and 14% Mg) and 0.37 from that at 476 cm⁻¹ (71% O and 29% Mg). The lowest vibration that adds 0.1 or more is at 125 cm⁻¹ (44% Mg, 30% O and 26% Cd), and adds 0.18. The polar vibrations' mean frequency, weighted by what each adds and taken over inverse squares, is 305 cm⁻¹. That leaves out those under 125 cm⁻¹, which together add only 0.05.", "The lowest optical vibration's kinetic energy is 90% Cd, and the highest one's 74% O and 26% Mg.", "The remaining notes are on the crystal's structure and ground state.", "Another structure of this formula, one from OQMD in space group R-3m, lies 62 meV per atom below the crystal."]}, "run_times": {"this_property": ["r²SCAN DFPT Γ-point phonons, permittivity and Born charges with their ground state (8 atoms, 216 k-points, further k-points of its own for the field's response): 83 s on 16 vCPUs (AMD EPYC)."]}}